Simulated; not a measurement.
{"formula": "CaMnO3", "space_group": "I4/mmm", "property": "orbital make-up of the electronic states", "method": {"name": "r²SCAN+U (U = 1.7 eV on Mn), with Löwdin's projections of the states", "program": "our DFT code", "known_error": "In our tests on eleven compounds of Cr to Ni, VASP's U, which acts on other orbitals than our DFT code's, gave the d states 1 to 9 points more of the valence edge, in one made the lowest empty state another band's, and moved the d states' centre up by up to 0.4 eV and the anion's p down by up to 0.6 in the five where those were compared, while another choice of orbitals often changes a share by 10 to 60% of itself."}, "notes": ["Our DFT code projects the states on free atoms' orbitals, made orthogonal by Löwdin's method, and our own script averages over energy, so counts and shares are approximate.", "A shell's centre is the mean energy of the middle 80% of its filled states, over all its element's atoms, and its marks are the means around their 10% and 90% points. Its count includes its share of the bonds, so a formally empty shell has one too.", "What a shell has below the lowest energy that is counted, as in the 2s bands of N, O and F, is left out, so its count can be short.", "Energies are from the valence-band top, and states are counted down to −12 eV. A shell may have gaps between its marks, so its centre is a mean and needn't be a level. Weight in a distant band can pull a mark far out, and the centre too.", "The U lowers the filled states of the shell that it acts on and raises the empty ones, so these figures depend on its size.", "The shares of the highest filled and the lowest empty state are means over any states that are degenerate with them. Those within 0.3 eV can differ, since a flatter band nearby can outweigh that state.", "The rest of the states lies in shells that aren't named, such as most elements' outer s, or in no orbital, as between the atoms. Most metals' empty p shells aren't projected on, so their neighbours' counts and shares take in part of that weight.", "The empty d shell of Ca is projected on for the shares, and not for the counts.", "The d shell of Ca is wide enough to take in part of the neighbours' states, so its weight in the filled states can be too high.", "The remaining notes are on the crystal's structure and ground state.", "In our tests on oxides, the gap in r²SCAN with a U missed measured ones by 0.5 eV on average, and was about as often too wide as too narrow.", "r²SCAN+U can choose the wrong magnetic order, or give one to a crystal that really has none."], "caution": "The crystal's structure or ground state is in some doubt; see the notes after the results.", "structure": {"cell": {"a": 7.479, "c": 7.388}, "sites": [["Ca", "2a", 0, 0, 0], ["Ca", "2b", 0, 0, 0.5], ["Ca", "4c", 0, 0.5, 0], ["Mn", "8f", 0.25, 0.25, 0.25], ["O", "8h", 0.2154, 0.2154, 0], ["O", "16n", 0, 0.2523, 0.2885]], "relaxed_in": "r²SCAN+U (U = 1.7 eV on Mn)", "starting_structure": "a calculated one from the Open Quantum Materials Database"}, "values": {"filled_shells": {"Mn 3d": {"electrons_per_atom": 4.8, "centre_eV": -4.26, "lower_mark_eV": -5.7, "upper_mark_eV": -1.2}, "O 2p": {"electrons_per_atom": 5.1, "centre_eV": -2.61, "lower_mark_eV": -5.4, "upper_mark_eV": -0.6}}, "shares_within_0.3_eV_of_the_valence_band_top_percent": {"O 2p": 97, "Ca 3d": 2, "Mn 3d": 1, "the rest": 1}, "shares_within_0.3_eV_of_the_conduction_band_bottom_percent": {"Mn 3d": 76, "O 2p": 15, "the rest": 9}, "shares_of_the_highest_filled_state_percent": {"O 2p": 99, "the rest": 1}, "shares_of_the_lowest_empty_state_percent": {"Mn 3d": 82, "O 2p": 8, "Ca 3d": 1, "the rest": 9}}, "ground_state": {"method": "r²SCAN+U", "program": "our DFT code", "energy_above_hull_meV_per_atom": 32, "magnetic_order": "antiferromagnetic"}, "notes_on_the_results": {"notes": ["The remaining notes are on the crystal's structure and ground state.", "Another structure of this formula, one from the Materials Project in space group Pnma, lies 19 meV per atom below the crystal."]}, "run_times": {"this_property": ["Our DFT code, r²SCAN+U single point with density of states, 2 runs (40 atoms, 4×4×4 k-mesh, 8×8×8 k-mesh for the density of states, spin-polarised): 1.8 min each on 16 vCPUs (Intel Xeon).", "Of these, the runs added for the analysis of the shells (methods run: r²SCAN+U) used 28 vCPU-minutes.", "Of these, the runs added for the analysis of the band edges (methods run: r²SCAN+U) used 28 vCPU-minutes.", "A calculation may also rest on runs that weren't added for it."]}}